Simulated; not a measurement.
{"formula": "Sn3Se2S2", "space_group": "C2/m", "property": "Seebeck coefficient against doping and temperature", "of": {"carriers": "electrons"}, "method": {"name": "Boltzmann equation at a constant relaxation time, on r²SCAN's bands with spin–orbit coupling and without rVV10", "program": "The DFT code and BoltzTraP2 26.3.1", "known_error": "In our tests on 18 doped crystals with gaps under 1 eV in r²SCAN, it missed 76 measured coefficients by 24 μV/K in the median, and nine in ten by under 100. Our checks add no k-points between the lines that a note describes, so a value can occasionally be off by several times what they show, above all where many bands cross near an edge, as in a supercell."}, "notes": ["The undoped values hang on the gap, and the coefficient above all on the assumption that electrons and holes have the same relaxation time. At 300 K they hold only for a perfect crystal, since a real one's defects can outnumber so few carriers.", "Each mass is that of one parabolic band with as many electrons and the same conductivity or Seebeck coefficient. Those are of the electrons alone, and count the undoped crystal's own among them.", "The values without an axis are for grains of all orientations side by side. In so low a symmetry the axes are the conductivity's principal ones, which are found anew at each doping and temperature.", "While one sign of carrier conducts, the coefficient depends on how the relaxation time changes with energy, and not on its length. The second set of values has scattering in proportion to the density of states, which in doped crystals missed measurements by more, nearly always falling short, and sometimes had the wrong sign.", "Doping only moves the Fermi level in the static crystal's bands, which is crude at 10²¹ per cm³. Phonon drag and polarons are left out, and whether the crystal can be so doped or so heated isn't calculated."], "caution": "Some of these results are doubtful; see the notes after them.", "structure": {"cell": {"a": 12.36, "b": 3.861, "c": 9.126, "beta": 116.39}, "sites": [["Sn", "2a", 0, 0, 0], ["Sn", "4i", 0.206, 0, 0.7266], ["Se", "4i", 0.1508, 0, 0.3156], ["S", "4i", 0.3713, 0, 0.0372]], "relaxed_in": "r²SCAN+rVV10", "starting_structure": "a calculated one from the Alexandria database"}, "values": {"net_doping_per_cm3": [1e+18, 1e+19, 1e+20, 1e+21], "seebeck_coefficient_microvolt_per_K": {"300 K": [-419, -226, -71, -42], "600 K": [-485, -308, -130, -72], "900 K": [-264, -344, -186, -95]}, "seebeck_coefficient_with_scattering_by_density_of_states_microvolt_per_K": {"300 K": [-382, -192, -49, 20], "600 K": [-456, -267, -90, 38], "900 K": [-358, -301, -121, 24]}, "seebeck_coefficient_by_axis_microvolt_per_K": {"best conducting": {"300 K": [-419, -226, -70, -26], "600 K": [-492, -306, -127, -48], "900 K": [-331, -344, -174, -106]}, "second": {"300 K": [-416, -223, -68, -50], "600 K": [-486, -304, -128, -83], "900 K": [-324, -350, -189, -69]}, "third": {"300 K": [-441, -247, -86, -64], "600 K": [-432, -336, -157, -106], "900 K": [77, -316, -229, -132]}}, "conductivity_over_relaxation_time_1e18_per_ohm_m_s": {"300 K": [0.07, 0.7, 6.8, 45], "600 K": [0.071, 0.68, 6.5, 43], "900 K": [0.23, 0.68, 6.0, 40]}, "conductivity_over_relaxation_time_by_axis_1e18_per_ohm_m_s": {"best conducting": {"300 K": [0.11, 1.1, 11, 58], "600 K": [0.11, 1.1, 10, 55], "900 K": [0.34, 1.1, 9.3, 51]}, "second": {"300 K": [0.085, 0.84, 7.8, 56], "600 K": [0.083, 0.79, 7.4, 54], "900 K": [0.25, 0.78, 6.9, 50]}, "third": {"300 K": [0.013, 0.14, 1.7, 21], "600 K": [0.017, 0.16, 1.8, 20], "900 K": [0.11, 0.2, 1.8, 20]}}, "undoped_seebeck_coefficient_microvolt_per_K": {"300 K": -472, "600 K": -262, "900 K": -204}, "undoped_seebeck_coefficient_with_scattering_by_density_of_states_microvolt_per_K": {"300 K": -918, "600 K": -494, "900 K": -350}, "undoped_seebeck_coefficient_by_axis_microvolt_per_K": {"best conducting": {"300 K": -853, "600 K": -438, "900 K": -293}, "second": {"300 K": -575, "600 K": -335, "900 K": -279}, "third": {"300 K": 644, "600 K": 312, "900 K": 165}}, "undoped_conductivity_over_relaxation_time_1e18_per_ohm_m_s": {"300 K": 1.9e-05, "600 K": 0.017, "900 K": 0.21}, "undoped_conductivity_over_relaxation_time_by_axis_1e18_per_ohm_m_s": {"best conducting": {"300 K": 2.5e-05, "600 K": 0.023, "900 K": 0.29}, "second": {"300 K": 2.1e-05, "600 K": 0.019, "900 K": 0.22}, "third": {"300 K": 1e-05, "600 K": 0.0095, "900 K": 0.12}}, "undoped_carriers_of_each_sign_per_cm3": {"300 K": 190000000000000.0, "600 K": 1.8e+17, "900 K": 2.4e+18}, "fermi_level_above_the_conduction_band_bottom_eV": {"300 K": [-0.06, 0.0, 0.13, 0.46], "600 K": [-0.18, -0.05, 0.12, 0.44], "900 K": [-0.23, -0.13, 0.08, 0.41]}, "conductivity_mass_in_electron_masses": {"300 K": [0.4, 0.4, 0.42, 0.63], "600 K": [0.41, 0.42, 0.43, 0.65], "900 K": [0.44, 0.44, 0.47, 0.7]}, "seebeck_mass_in_electron_masses": {"300 K": [0.56, 0.56, 0.52, 1.4], "600 K": [0.54, 0.54, 0.54, 1.2], "900 K": [0.58, 0.58, 0.61, 1.1]}, "highest_power_factor_over_relaxation_time_1e10_W_per_m_K2_s": {"300 K": 7.9, "600 K": 22, "900 K": 36}, "doping_at_that_power_factor_per_cm3": {"300 K": 1e+21, "600 K": 1e+21, "900 K": 1e+21}, "seebeck_coefficient_at_that_power_factor_microvolt_per_K": {"300 K": -42, "600 K": -72, "900 K": -95}, "with_a_coefficient_of_at_least_100_microvolt_per_K": {"highest_power_factor_over_relaxation_time_1e10_W_per_m_K2_s": {"300 K": 4.2, "600 K": 11, "900 K": 35}, "doping_at_that_power_factor_per_cm3": {"300 K": 3e+19, "600 K": 9e+19, "900 K": 8e+20}, "seebeck_coefficient_at_that_power_factor_microvolt_per_K": {"300 K": -144, "600 K": -137, "900 K": -100}}, "gap_of_these_bands_eV": 0.61}, "ground_state": {"method": "r²SCAN+rVV10", "program": "dft", "energy_above_hull_meV_per_atom": 44, "magnetic_order": "none"}, "notes_on_the_results": {"notes": ["The undoped crystal's own electrons and holes change the coefficient by 10 μV/K or more up to 10¹⁸ per cm³ at 600 K and up to 10¹⁹ at 900 K, and the second set's often at heavier doping and lower temperature too. Those values hang on the gap, and on giving electrons and holes the same relaxation time. r²SCAN usually makes a gap too narrow. HSE06 gives these bands a gap of 0.94 eV.", "The bands have a gap of 0.61 eV, against a gap of 0.62 eV without spin–orbit coupling.", "Within 0.3 eV of their bottom, the conduction bands have minima at Γ (one valley).", "The sums count the calculated bands' states within 1.2 eV of the band edges, with BoltzTraP2's limit on the Fermi function's argument (fd._FD_XMAX) set to 60. For the second set, our script finds the mean squared velocity at each energy in bins of 0.005 meV, on up to eight randomly shifted k-meshes.", "BoltzTraP2 interpolated the bands from 1,479 k-points that symmetry leaves distinct, and misses further points near the edges by about 1 meV. The crystal's lattice planes lie up to 8.2 Å apart, so each k-point near a band edge was put on a line of 16 across the zone, at right angles to those planes. As a check, the sums were repeated with lines of half as many, and with a Fourier series that is smoother from one line to the next, each time with other random shifts. That changes the given tables of Seebeck coefficients and conductivities by 1% or less, with a coefficient's size taken as at least 86 μV/K and at most 500.", "The highest power factor is sought among the dopings of 10¹⁷ to 10²¹ per cm³ that give the coefficient the carriers' own sign, and leave the Fermi level within 0.5 eV of the gap. At 300, 600 and 900 K it is still rising at one of those limits. At 300, 600 and 900 K its coefficient is under 100 μV/K in size, so the carriers' own conduction of heat would leave a poor thermoelectric.", "The remaining notes are on the crystal's structure and ground state.", "The crystal's relaxation began in space group P-1 with 7 atoms in the primitive cell, and ended within 0.03 Å of the higher symmetry of space group C2/m.", "At its size, the gap in r²SCAN+rVV10 is typically 20 to 40% too narrow, by our tests, and can be under half the real one."]}, "run_times": {"this_property": ["r²SCAN single point (7 atoms, 60 k-points): 9 s on 4 vCPUs (AMD EPYC).", "r²SCAN single point (7 atoms, 240 k-points): 9 s on 16 vCPUs (AMD EPYC).", "r²SCAN single point with band energies (7 atoms, 120 k-points, bands at 365 k-points): 13 s on 16 vCPUs (AMD EPYC).", "r²SCAN single point with band energies (7 atoms, 120 k-points, bands at 45 k-points): 15 s on 4 vCPUs (AMD EPYC).", "r²SCAN+SOC single point with band energies, 3 runs (7 atoms, 112 k-points): from 20 s (bands at 122 k-points) to 44 s (bands at 135 k-points) on 16 vCPUs, summing to 91 s.", "r²SCAN+SOC single point with band energies, 5 runs (7 atoms, 112 k-points): from 4.0 min to 5.9 min (both of those: bands at 203 k-points) on 4 vCPUs (Intel Xeon), summing to 23 min.", "BoltzTraP2, band interpolation and Boltzmann transport, 3 runs (7 atoms, 5 bands): from 22 s to 37 s (both of those: 1,479 irreducible k-points) on 4 vCPUs (AMD EPYC), summing to 88 s.", "BoltzTraP2, band interpolation and search for valleys (7 atoms, 5 bands, 471 irreducible k-points): 6 s on 4 vCPUs (Intel Xeon).", "Together these used 2.2 vCPU-hours."]}}